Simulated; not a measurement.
{"material": "GaN with Mg on 8.33% of the cation sites and Zr on 8.33% of the cation sites, stress-free", "wanted": "its permittivity, stiffness and piezoelectric constants", "series": ["Wurtzites with 4 Mg on cation sites and 4 Zr on cation sites, in a cell of 48 formula units, stress-free: the host changes", "GaN with 4 Mg on cation sites and 4 X on cation sites, in a cell of 48 formula units, stress-free: the element X changes", "GaN with n Mg on cation sites and n Zr on cation sites, in a cell of 48 formula units, stress-free: the number n changes", "GaN with 4 X on cation sites and 4 Zr on cation sites, in a cell of 48 formula units, stress-free: the element X changes"], "method": "Plane-wave PAW DFT in our DFT code, at 0 K, in a neutral periodic cell of 48 formula units, Ga40Mg4Zr4N48, with a smooth cutoff centred at 570 eV (510 in HSE06). Structures were searched with the learned potential PET-MAD, and relaxed on the forces of r²SCAN+rVV10. The cations are in one fixed quasi-random arrangement. The cell's a and c are relaxed, and it keeps its hexagonal shape. Values in r²SCAN, PBEsol, LDA and HSE06 are each relaxed again in that functional, on its own lattice. Gaps are between the last filled and the first empty level on four k-points that include Γ, after a search for lower electronic states. Optical permittivities and Born charges are by perturbation theory, on k-points that our DFT code refines. The ions' harmonic response, the stiffness and the Berry phases are by finite differences on a shifted 2×2×2 k-mesh, and in HSE06 on those four points.", "definitions": "Permittivities are relative and at fixed strain, stiffnesses are at fixed field, and piezoelectric constants are the proper ones. All are those of one domain, with no part from moving walls, hopping defects or a change of phase. Axis 3 is c, from a cation to the anion that it bonds along c, and the tensors are averaged about it. d33f = e33/C33 and e31f = e31 − e33·C13/C33 are a clamped film's, kt² = e33²/(e33² + ε₀·ε33·C33), and the sound speed is the longitudinal one at open circuit. The effective polar frequency is that at which one vibration with all the Born charges' strength would give the ions' part of the permittivity. The shifts are means along axis 3, for a field or a strain along it, and linearity is tested only there. Coordinations are Hoppe's effective ones.", "known_errors": ["Mean errors of r²SCAN+rVV10 against measurements at room temperature, with marks that were set beforehand: undoped wurtzites' stiffness, 5% on 15 values (mark 10%); undoped wurtzites' piezoelectric constants, 17% on 6 values (mark 20%); undoped wurtzites' static permittivity, 8% on 5 values (mark 15%); d33 in wurtzite alloys other than AlScN, 57% on 4 values (mark 30%), which misses; their gain in d33, 37% on 6 changes with doping (mark 50%); wurtzites' optical permittivity, 12% on 11 values (mark 10%) and 37% on 5 changes with doping (mark 50%), which misses.", "For GaN alone, the sizes were off by these amounts: static permittivity +0 to +1% (2 values); stiffness −2 to +5% (5 values); optical permittivity +1% (1 value).", "Most alloys' measured values are films' or resonators', and laboratories differ by up to about half, so that error may not all be the method's. Strained films, GaN's piezoelectric constants and hosts other than AlN, GaN and ZnO weren't checked against measurements.", "Against denser k-meshes, in three alloys, the semilocal permittivities, stiffnesses and e33 moved by 0.2% at most, and the shears' e by under 2%.", "In 8 polar cells VASP, along our DFT code's patterns of shifts, differed on average by 12.6% in the ions' part of ε33, 1.2% in e33 and 0.3% in C33.", "In 12 nitride alloys, the standard deviation between two or three quasi-random arrangements was 0 to 8% in e33, 1 to 12% in d33f and 0 to 5% in ε33."], "phases": {"wurtzite": {"static_permittivity_33": {"r²SCAN+rVV10": 12.31, "r²SCAN": 12.4, "PBEsol": 13.15, "LDA": 12.68, "HSE06": 12.12}, "static_permittivity_11": {"r²SCAN+rVV10": 10.15, "r²SCAN": 10.22, "PBEsol": 10.77, "LDA": 10.4, "HSE06": 9.85}, "optical_permittivity_33": {"r²SCAN+rVV10": 5.77, "r²SCAN": 5.76, "PBEsol": 6.31, "LDA": 6.14, "HSE06": 5.41}, "optical_permittivity_11": {"r²SCAN+rVV10": 5.6, "r²SCAN": 5.58, "PBEsol": 6.1, "LDA": 5.94, "HSE06": 5.25}, "e33_C_per_m2": {"r²SCAN+rVV10": 1.25, "r²SCAN": 1.18, "PBEsol": 1.24, "LDA": 1.31, "HSE06": 1.23}, "e31_C_per_m2": {"r²SCAN+rVV10": -0.5, "r²SCAN": -0.47, "PBEsol": -0.49, "LDA": -0.54, "HSE06": -0.47}, "e15_C_per_m2": {"r²SCAN+rVV10": -0.31, "r²SCAN": -0.28, "PBEsol": -0.3, "LDA": -0.33, "HSE06": -0.29}, "d33_pm_per_V": {"r²SCAN+rVV10": 5.5, "r²SCAN": 5.1, "PBEsol": 5.8, "LDA": 5.8, "HSE06": 5.3}, "d31_pm_per_V": {"r²SCAN+rVV10": -2.4, "r²SCAN": -2.2, "PBEsol": -2.5, "LDA": -2.6, "HSE06": -2.3}, "d15_pm_per_V": {"r²SCAN+rVV10": -3.7, "r²SCAN": -3.3, "PBEsol": -3.8, "LDA": -3.9, "HSE06": -3.3}, "d33f_pm_per_V": {"r²SCAN+rVV10": 3.89, "r²SCAN": 3.7, "PBEsol": 4.09, "LDA": 4.06, "HSE06": 3.84}, "e31f_C_per_m2": {"r²SCAN+rVV10": -0.92, "r²SCAN": -0.85, "PBEsol": -0.91, "LDA": -0.98, "HSE06": -0.88}, "thickness_coupling_kt2_percent": {"r²SCAN+rVV10": 4.3, "r²SCAN": 3.8, "PBEsol": 4.2, "LDA": 4.5, "HSE06": 4.2}, "C33_GPa": {"r²SCAN+rVV10": 322, "r²SCAN": 319, "PBEsol": 303, "LDA": 324, "HSE06": 320}, "C11_GPa": {"r²SCAN+rVV10": 320, "r²SCAN": 318, "PBEsol": 302, "LDA": 321, "HSE06": 324}, "C12_GPa": {"r²SCAN+rVV10": 136, "r²SCAN": 131, "PBEsol": 128, "LDA": 138, "HSE06": 133}, "C13_GPa": {"r²SCAN+rVV10": 107, "r²SCAN": 103, "PBEsol": 102, "LDA": 110, "HSE06": 105}, "C44_GPa": {"r²SCAN+rVV10": 85, "r²SCAN": 85, "PBEsol": 79, "LDA": 83, "HSE06": 88}, "sound_speed_along_c_km_per_s": {"r²SCAN+rVV10": 7.63, "r²SCAN": 7.6, "PBEsol": 7.42, "LDA": 7.57, "HSE06": 7.63}, "gap_eV": {"r²SCAN+rVV10": 2.29, "r²SCAN": 2.29, "PBEsol": 1.82, "LDA": 2.02, "HSE06": 3.11}, "lattice_constants_A": {"r²SCAN+rVV10": [3.232, 5.192], "r²SCAN": [3.239, 5.204], "PBEsol": [3.237, 5.201], "LDA": [3.207, 5.155], "HSE06": [3.239, 5.195]}, "what_explains_them_in_r²SCAN+rVV10": {"c_over_a": 1.606, "mean_u": 0.3808, "least_and_most_buckling_of_a_column_A": [0.45, 0.67], "volume_per_cation_site_A3": 23.49, "density_g_per_cm3": 5.779, "by_element": {"Ga": {"coordination": 4.0, "bond_A": 1.95, "bader_charge_e": 1.65, "born_charge_11_33_e": [2.66, 2.79], "shift_against_N_pm_per_MV_per_cm": 0.27, "shift_against_N_pm_per_percent_of_strain": 0.87}, "Mg": {"coordination": 4.0, "bond_A": 2.059, "bader_charge_e": 1.7, "born_charge_11_33_e": [1.87, 2.09], "shift_against_N_pm_per_MV_per_cm": 0.28, "shift_against_N_pm_per_percent_of_strain": 1.25}, "Zr": {"coordination": 4.0, "bond_A": 2.06, "bader_charge_e": 2.3, "born_charge_11_33_e": [3.83, 4.27], "shift_against_N_pm_per_MV_per_cm": 0.48, "shift_against_N_pm_per_percent_of_strain": 2.45}, "N": {"coordination": 3.9, "bond_A": 1.966, "bader_charge_e": -1.71, "born_charge_11_33_e": [-2.69, -2.86]}}, "effective_polar_frequency_11_33_per_cm": [541, 480], "ions'_part_of_the_permittivity_33": {"linear": 6.54, "between fields of ±1 MV/cm": 6.54}, "with_the_ions_clamped": {"e33_C_per_m2": -0.85, "C33_GPa": 418}, "ions'_part_of_e33_C_per_m2": {"linear": 2.1, "between strains of ±0.5%": 2.1}}}}, "changes": {"from": "GaN, stress-free", "the wurtzite phase's static permittivity along c": {"r²SCAN+rVV10": 1.77, "r²SCAN": 1.77, "PBEsol": 1.96, "LDA": 1.98, "HSE06": 1.84, "methods_agree_on_the_sign": "yes"}, "the wurtzite phase's e33, in C/m²": {"r²SCAN+rVV10": 0.46, "r²SCAN": 0.45, "PBEsol": 0.49, "LDA": 0.5, "HSE06": 0.46, "methods_agree_on_the_sign": "yes"}, "the wurtzite phase's d33 with its plane clamped, in pm/V": {"r²SCAN+rVV10": 1.93, "r²SCAN": 1.88, "PBEsol": 2.13, "LDA": 2.08, "HSE06": 1.92, "methods_agree_on_the_sign": "yes"}, "the wurtzite phase's thickness coupling kt², in %": {"r²SCAN+rVV10": 2.7, "r²SCAN": 2.4, "PBEsol": 2.7, "LDA": 2.8, "HSE06": 2.6, "methods_agree_on_the_sign": "yes"}, "the wurtzite phase's C33, in GPa": {"r²SCAN+rVV10": -82, "r²SCAN": -80, "PBEsol": -79, "LDA": -85, "HSE06": -81, "methods_agree_on_the_sign": "yes"}}, "r²SCAN+rVV10_structure_of_the_wurtzite_phase": {"cell_A": [[9.697, 0.0, 0.0], [0.0, 11.197, 0.0], [0.0, 0.0, 10.385]], "fractional_positions": {"Ga": "0.9990 0.9994 0.9981; 0.1664 0.2467 0.9981; 0.0020 0.1619 0.2514; 0.1645 0.4081 0.2499; 0.9995 0.9986 0.5021; 0.1649 0.2442 0.5026; 0.9998 0.1658 0.7499; 0.1658 0.4131 0.7507; 0.0047 0.5021 0.9947; 0.1606 0.7553 0.9947; 0.0012 0.6719 0.2546; 0.1630 0.9245 0.2530; 0.9969 0.5005 0.5070; 0.1618 0.7581 0.5050; 0.0011 0.6685 0.7483; 0.1666 0.9193 0.7495; 0.3334 0.9998 0.9982; 0.5015 0.2487 0.9985; 0.3322 0.1673 0.2509; 0.5006 0.4037 0.2510; 0.5016 0.2423 0.5036; 0.3349 0.1627 0.7500; 0.3334 0.4932 0.9993; 0.4998 0.7556 0.9901; 0.5015 0.9289 0.2546; 0.5022 0.7584 0.5084; 0.4979 0.9190 0.7500; 0.8320 0.2456 0.9936; 0.6658 0.1594 0.2521; 0.6684 0.9981 0.5030; 0.8333 0.2453 0.5055; 0.6648 0.1658 0.7505; 0.8341 0.4167 0.7531; 0.6624 0.4987 0.9906; 0.8381 0.7534 0.9936; 0.8350 0.9236 0.2522; 0.6714 0.4987 0.5111; 0.8364 0.7529 0.5063; 0.6686 0.6690 0.7495; 0.8352 0.9179 0.7515", "Mg": "0.3327 0.0020 0.4995; 0.5004 0.4120 0.7510; 0.3313 0.6685 0.7581; 0.6669 0.0002 0.9964", "Zr": "0.3275 0.6706 0.2286; 0.3322 0.4983 0.4967; 0.8372 0.4122 0.2446; 0.6690 0.6731 0.2485", "N": "0.9992 0.0020 0.1875; 0.1632 0.2471 0.1873; 0.9980 0.1651 0.4394; 0.1527 0.4113 0.4374; 0.9991 0.0022 0.6892; 0.1656 0.2480 0.6905; 0.0000 0.1661 0.9384; 0.1664 0.4140 0.9405; 0.0109 0.5070 0.1864; 0.1524 0.7611 0.1859; 0.9990 0.6647 0.4413; 0.1577 0.9160 0.4365; 0.0002 0.4995 0.6934; 0.1596 0.7550 0.6896; 0.0009 0.6656 0.9375; 0.1655 0.9189 0.9400; 0.3315 0.0018 0.1902; 0.5024 0.2435 0.1892; 0.3322 0.1775 0.4352; 0.5141 0.4117 0.4393; 0.3312 0.9992 0.6955; 0.4996 0.2402 0.6870; 0.3332 0.1672 0.9410; 0.4980 0.4158 0.9485; 0.3333 0.4863 0.1983; 0.5020 0.7647 0.1839; 0.3331 0.6773 0.4330; 0.5084 0.9154 0.4387; 0.3246 0.4969 0.6872; 0.5064 0.7526 0.6920; 0.3302 0.6641 0.9674; 0.4922 0.9153 0.9364; 0.6690 0.9990 0.1945; 0.8340 0.2393 0.1861; 0.6698 0.1649 0.4403; 0.8342 0.4150 0.4436; 0.6693 0.9995 0.6911; 0.8340 0.2511 0.6918; 0.6663 0.1743 0.9359; 0.8357 0.4176 0.9466; 0.6587 0.4973 0.1859; 0.8433 0.7562 0.1861; 0.6687 0.6653 0.4464; 0.8345 0.9153 0.4406; 0.6749 0.5037 0.6943; 0.8351 0.7511 0.6916; 0.6680 0.6676 0.9438; 0.8415 0.9137 0.9365"}}, "run_times": ["one phase's search with PET-MAD, and its r²SCAN+rVV10 relaxations in our DFT code, 2 runs (96 atoms): 169 to 223 s each on 8 vCPUs (AMD EPYC).", "r²SCAN+rVV10 relaxations and responses to fields and strains, for 1 phase, in our DFT code (96 atoms): 122 s on one H200.", "the phases relaxed again in r²SCAN, in our DFT code, with steps from PET-MAD (96 atoms): 52 s on 8 vCPUs (AMD EPYC).", "r²SCAN relaxations and responses to fields and strains, for 1 phase, in our DFT code (96 atoms): 82 s on one H200.", "the phases relaxed again in PBEsol, in our DFT code, with steps from PET-MAD (96 atoms): 63 s on 8 vCPUs (AMD EPYC).", "PBEsol relaxations and responses to fields and strains, for 1 phase, in our DFT code (96 atoms): 90 s on one H200.", "the phases relaxed again in LDA, in our DFT code, with steps from PET-MAD (96 atoms): 62 s on 8 vCPUs (AMD EPYC).", "LDA relaxations and responses to fields and strains, for 1 phase, in our DFT code (96 atoms): 76 s on one H200.", "HSE06 relaxations and responses to fields and strains, for 1 phase, in our DFT code (96 atoms): 190 s on one H200."]}